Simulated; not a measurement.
{"formula": "SrSnTeO6", "space_group": "P312", "property": "large polarons", "method": {"name": "r²SCAN, by Fröhlich's model and Feynman's solution of it, from the band masses, the Born charges and the vibrations at Γ", "program": "dft", "known_error": "In our tests on six simple semiconductors and halides, the electrons' coupling lay within 20% of the value that follows from measurements in five (listed by Devreese, arXiv:cond-mat/0004497) and was half of it in CuCl (whose measured phonon we took from memory), and holes, edges of d or f bands and compounds of Pb, Bi or Po weren't tested."}, "notes": ["Spin–orbit coupling is left out. Where an edge is made of the levels of Sn or Te, other than s levels, it can change that carrier's mass severalfold, and the other values change with the mass.", "Masses are in electron masses, at the polar phonons' energy from each band edge, and α is the Fröhlich coupling. The model leaves out short-range forces, which can trap a carrier whatever its α.", "Here k is in the reciprocal vectors of the cell that is given.", "The remaining notes are on the crystal's structure and ground state.", "The gap in r²SCAN is typically 20 to 30% too narrow, by our tests."], "caution": "Some of these results are doubtful; see the notes after them.", "values": {"electron_frohlich_coupling": 2.12, "electron_polaron_binding_meV": 122, "electron_polaron_mass_m_e": 0.66, "hole_frohlich_coupling": 6.98, "hole_polaron_binding_meV": null, "hole_polaron_mass_m_e": null, "mean_longitudinal_polar_phonon_meV": 56}, "structure": {"cell": {"a": 5.319, "c": 5.368}, "sites": [["Sr", "1a", 0, 0, 0], ["Sn", "1d", "1/3", "2/3", 0.5], ["Te", "1f", "2/3", "1/3", 0.5], ["O", "6l", 0.3847, 0.0186, 0.705]], "relaxed_in": "r²SCAN", "starting_structure": "a calculated one, made by putting other elements into a structure from the Materials Project or the Crystallography Open Database and relaxing it with the learned potential PET-OMat"}, "ground_state": {"method": "r²SCAN", "program": "dft", "energy_above_hull_meV_per_atom": 0, "magnetic_order": "none"}, "notes_on_the_results": {"notes": ["ε∞ is 3.23 and ε₀ is 8.72, and 1/ε∞ − 1/ε₀, as a mean over directions, is 0.195. The longitudinal polar modes that screen most lie between 20 and 88 meV. One mean stands for them only roughly.", "Electrons, at Γ: the conductivity mass is 0.44, and α uses ⟨√m⟩² = 0.44. Summed over the polar modes, α is 2.12, and with a mean phonon of 56 meV the length √(ħ/2mω) is 12.4 Å. The polaron is bound by 122 meV, and its mass is 0.66.", "Holes, at a point near k = (0.66, −0.32, 0.23): the conductivity mass is 4.7, and α uses ⟨√m⟩² = 4.9. Summed over the polar modes, α is 6.98, and with a mean phonon of 56 meV the length √(ħ/2mω) is 3.7 Å. The polaron is bound by 456 meV, and its mass is 93. The polaron's binding and mass count as no value, since so strongly coupled a carrier may well trap itself and hop, which a large polaron's model doesn't describe."]}, "run_times": {"this_property": ["r²SCAN DFPT Γ-point phonons, permittivity and Born charges with their ground state (9 atoms, 81 k-points, further k-points of its own for the field's response): 53 s on 4 vCPUs (Intel Xeon 6975P-C).", "r²SCAN single point with band energies (9 atoms, 81 k-points, bands at 56 k-points): 14 s on 4 vCPUs (AMD EPYC).", "r²SCAN single point with band energies (9 atoms, 81 k-points, bands at 197 k-points): 7 s on 16 vCPUs (AMD EPYC).", "Together these used 6.3 vCPU-minutes."]}}